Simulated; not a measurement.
{"formula": "Na3SbO3", "space_group": "I-43m", "property": "point defect", "of": {"defect": "C on O's site"}, "method": {"name": "r²SCAN supercell at one k-point, searched from several starting structures in PBEsol, relaxed in VASP, given its energies by single points in our DFT code, corrected for its size, and set against HSE06's band edges", "program": "VASP 6.6.1 for the supercells' structures, with our DFT code for their energies, our DFT code for the band edges and the permittivity, our DFT code for the search for higher spins, and pydefect 0.10.1 for the correction", "known_error": "Twenty-four acceptors' levels were 0.26 eV from measured ones on average, and mostly too deep; formation energies were 0.5 eV off for Schottky and Frenkel pairs, nearly all in halides, and a like calculation of neutral oxygen vacancies was 0.8 eV off. All those tests but the oxygen vacancies' had VASP's energies for the supercells, and not our DFT code's. For those energies the cells weren't relaxed again in our DFT code, which would usually change the energies only slightly. A capture's relaxation and emission peak are more sensitive to that."}, "notes": ["O₂ is taken as no richer than at 1000 K and 1 bar, and all else is at 0 K.", "The remaining notes are on the crystal's structure and ground state.", "The gap in r²SCAN is typically 20 to 30% too narrow, by our tests."], "values": {"host_band_gap_eV": 4.08, "stable_charges": [3, 2, 1, 0, -1, -2], "transition_levels": [{"charges": "+3/+2", "above_valence_band_eV": null, "below_conduction_band_eV": null}, {"charges": "+2/+1", "above_valence_band_eV": 0.91, "below_conduction_band_eV": 3.17}, {"charges": "+1/0", "above_valence_band_eV": 2.12, "below_conduction_band_eV": 1.96}, {"charges": "0/-1", "above_valence_band_eV": 3.2, "below_conduction_band_eV": 0.89}, {"charges": "-1/-2", "above_valence_band_eV": 3.7, "below_conduction_band_eV": 0.38}], "formation_energy_with_fermi_level_at_valence_band_top_eV": {"+4": null, "+3": null, "+2": null, "+1": 2.15, "0": 4.27, "-1": 7.47, "-2": 11.17}, "formation_energy_with_fermi_level_in_mid_gap_eV": 4.19, "growth_for_these_energies": {"favours_the_defect": "most", "chemical_potentials_from_elements_at_0_K_eV": {"C": -0.26, "O": -3.2}, "in_equilibrium_with": ["solid Na₃Sb from the Materials Project", "solid NaSb from the Materials Project", "solid Na₂CO₃ from the Materials Project"]}, "unpaired_electrons": {"+3": 1, "+2": null, "+1": 1, "0": 0, "-1": 1, "-2": 0}}, "structure": {"cell": {"a": 9.465}, "sites": [["Na", "24g", 0.1216, 0.1216, 0.3972], ["Sb", "8c", 0.3547, 0.3547, 0.3547], ["O", "24g", 0.1304, 0.1304, 0.6486]], "relaxed_in": "r²SCAN", "starting_structure": "a calculated one from the Materials Project"}, "ground_state": {"method": "r²SCAN", "program": "our DFT code", "energy_above_hull_meV_per_atom": 0, "magnetic_order": "none"}, "notes_on_the_results": {"notes": ["Charges from +4 to −2 were calculated, in a supercell of 56 atoms whose images lie 9.5 Å apart. There, at one mean-value k-point, away from Γ, VASP relaxed 25 defect structures with PBEsol, and then, with r²SCAN, the best at each charge that the defect held. A relaxation stops, often at its first step in the second functional, once it is predicted to gain under 4 meV more in the first or 8 meV in the second, and that gain is counted. One that runs out of steps may have up to 50 meV left. The size correction (after Kumagai and Oba) uses a static permittivity of 6.5.", "Aligned by the mean electrostatic potential, HSE06's valence-band top lies 0.44 eV below r²SCAN's, and its conduction-band bottom 0.24 eV above r²SCAN's, whose gap is 3.40 eV with the supercell's settings. These values leave out spin–orbit coupling, which narrows the ground state's gap by 0.05 eV. Unless it is said below, a deep level stays put while those edges move, so its depth changes by that edge's shift.", "The formation energies and levels are from single points in our DFT code with r²SCAN, at the same k-point, on the structures that VASP relaxed: the perfect cell's and the defect's at charges of +4, +3, +2, +1, 0, −1 and −2. The elements' energies are our DFT code's too, as the chemical potentials are. The structures, the spins, the orbitals that decide which states count and the relaxation that follows a capture are VASP's. So are r²SCAN's own gap and band edges above, and the energy by which the perfect crystal traps a carrier, which therefore compares only roughly with the energies here.", "At a charge of −2, it has 1 Sb at 2.00 Å and 5 Na at 2.41 to 2.45 Å, where O had 1 Sb at 1.96 Å and 5 Na at 2.38 to 2.43 Å. At a charge of −1, with one unpaired electron and 73% of the atoms' spin on one C, it has 1 Sb at 2.05 Å and 5 Na at 2.43 to 2.50 Å, where O had 1 Sb at 1.96 Å and 5 Na at 2.38 to 2.43 Å. At a charge of 0, it has 2 O at 1.29 Å, 1 Sb at 2.12 Å and 1 Na at 2.40 Å, where O had 1 Sb at 1.96 Å and 5 Na at 2.38 to 2.43 Å (of which 4 Na are now 3.24 to 4.51 Å away), and lies 2.2 Å off the site, and one O atom has moved 1.6 Å towards the defect's site. At a charge of +1, with one unpaired electron and 43% of the atoms' spin on one Sb, it has 2 O at 1.29 Å, 1 Sb at 2.12 Å and 1 Na at 2.39 Å, where O had 1 Sb at 1.96 Å and 5 Na at 2.38 to 2.43 Å (of which 4 Na are now 3.21 to 4.51 Å away), and lies 2.2 Å off the site, and one O atom has moved 1.6 Å towards the defect's site. At a charge of +2, it has 2 O at 1.27 to 1.30 Å, 1 Sb at 2.14 Å and 1 Na at 2.41 Å, where O had 1 Sb at 1.96 Å and 5 Na at 2.38 to 2.43 Å (of which 4 Na are now 3.24 to 4.53 Å away), and lies 2.2 Å off the site, and one O atom has moved 1.6 Å towards the defect's site.", "Where a closed shell's last filled and first empty orbitals lay close in energy and were at least partly localised, our DFT code relaxed it in r²SCAN both without spin and as a triplet. For the charge of +2, where they lay 0.23 eV apart, the triplet was then relaxed in VASP too, and there it lies 0.03 eV higher than the closed shell. So the spin at +2 is unsure in r²SCAN. No state with opposed spins and no net moment was sought.", "The size correction reaches 4.3 eV, so the energy at a charge of +4 and +3 is less sure. By this method, the last hole at a charge of +3 is bound hardly more deeply, if at all, than one that traps itself in the perfect crystal, which gains 0.45 eV with its self-interaction avoided. So it may belong or pass to the host, and that charge may not be stable. By this method, the last electron at a charge of −2 is bound hardly more deeply, if at all, than one that traps itself in the perfect crystal, which gains perhaps 0.51 eV with its self-interaction avoided. So it may belong or pass to the host, and that charge may not be stable. Its structure at a charge of +3 isn't described here, and may differ by bonds that are broken or made. At a charge of 0, +1 and +2 it has moved so far that it is really an interstitial beside a vacancy. Only the nearest neighbours are listed, so longer bonds may be left out. HSE06 often makes so wide a gap too narrow, by a few tenths of an eV or, in the widest, by over 2 eV, so levels may lie further from one edge or both than is given, and one just inside the true gap may be missed. The edges' error also passes into the formation energies of charged states, and of those with a shallow or localised carrier.", "At one or more charges, the potentials at the distant atoms, on which the correction for the supercell's size is aligned, disagree among themselves. So that correction is unusually uncertain there, and the values that it's likeliest to spoil aren't given.", "With two or more holes, this defect may have a lower structure than the search found, since the atoms around it can then bond or move in more ways than were tried. So the values that this is likeliest to change aren't given, and the others are for the structures that were found."]}, "run_times": {"this_property": ["Our DFT code, HSE06 single point with band energies (28 atoms, 3×3×3 k-mesh, bands at 2 k-points): 69 s on 16 vCPUs (AMD EPYC).", "Our DFT code, r²SCAN single point with band energies (28 atoms, 4×4×4 k-mesh, bands at 4 k-points): 17 s on 4 vCPUs (AMD EPYC).", "Our DFT code, r²SCAN DFPT Γ-point phonons, permittivity and Born charges with their ground state (28 atoms, 3×3×3 k-mesh, further k-points of its own for the field's response): 50 s on 16 vCPUs (AMD EPYC).", "pydefect, finite-size charge corrections, 31 runs: 2 to 3 s each on 4 vCPUs, summing to 70 s.", "Our DFT code, r²SCAN relaxation of a supercell's atoms, to compare its spins, 2 runs (56 atoms, 1 k-point): 2.3 min (4 steps) and 4.6 min (spin-polarised, 5 steps) on 4 vCPUs (Intel Xeon).", "Our DFT code, r²SCAN single point, 8 runs (56 atoms, 1 k-point): from 13 s to 70 s (spin-polarised, charged cell) on 4 vCPUs (Intel Xeon), summing to 4.6 min.", "Its runs, timed or not, include those on the perfect crystal, and any on an element, but not those behind its hull of competing phases."]}}